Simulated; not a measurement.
{"formula": "La3CuSi2", "space_group": "Pnma", "property": "electric field gradients and quadrupole couplings", "method": {"name": "r²SCAN", "program": "dft", "known_error": "In our tests on 74 crystals, none a known magnet or with a U, 83 quadrupole couplings lay typically 10% from the measured ones, but small ones can be far off, and in four salts with nearly degenerate d orbitals Fe's Mössbauer splittings were mostly 1.6 to 3 times too large."}, "notes": ["The gradients are for atoms at rest. Vzz is the tensor's principal value of largest size. A coupling is the size of eQVzz/h, for the isotope's tabulated quadrupole moment Q (Stone, IAEA, INDC(NDS)-0833, 2021). A site's number counts its element's sites in the structure's order.", "The gradients are those of the magnetic state, whose order, uneven filling of the orbitals or slight distortion can give a site a gradient or an asymmetry that the structure's symmetry forbids. Where it makes a site's atoms differ, the largest is given. An NQR line leaves out the hyperfine field of that order, which would split it.", "The remaining notes are on the crystal's structure and ground state.", "r²SCAN can give a metal moments that are too large, or that the real one lacks, and can choose the wrong order."], "caution": "Some of these results are doubtful; see the notes after them.", "values": {"sites": {"La1": {"Vzz_1e21_V_per_m2": 6.93, "asymmetry": 0.6, "isotope": "139La", "quadrupole_coupling_size_MHz": 34.5, "highest_NQR_line_MHz": 7.12}, "La2": {"Vzz_1e21_V_per_m2": 6.33, "asymmetry": 0.81, "isotope": "139La", "quadrupole_coupling_size_MHz": 31.5, "highest_NQR_line_MHz": 6.29}, "La3": {"Vzz_1e21_V_per_m2": 11.9, "asymmetry": 0.37, "isotope": "139La", "quadrupole_coupling_size_MHz": 59.2, "highest_NQR_line_MHz": 12.5}, "Cu": {"Vzz_1e21_V_per_m2": 7.81, "asymmetry": 0.13, "Vzz_axis": "at 86° to its shortest bond (to Si)", "isotope": "63Cu", "quadrupole_coupling_size_MHz": 41.5, "highest_NQR_line_MHz": 20.8}, "Si1": {"Vzz_1e21_V_per_m2": -2.25, "asymmetry": 0.53}, "Si2": {"Vzz_1e21_V_per_m2": 1.66, "asymmetry": 0.21}}}, "structure": {"cell": {"a": 12.052, "b": 4.322, "c": 12.142}, "sites": [["La", "4c", 0.0581, 0.25, 0.1241], ["La", "4c", 0.2028, 0.25, 0.8063], ["La", "4c", 0.377, 0.25, 0.0625], ["Cu", "4c", 0.1301, 0.25, 0.3699], ["Si", "4c", 0.3039, 0.25, 0.4906], ["Si", "4c", 0.4662, 0.25, 0.8215]], "relaxed_in": "r²SCAN", "starting_structure": "a calculated one from the Alexandria database"}, "ground_state": {"method": "r²SCAN", "program": "dft", "energy_above_hull_meV_per_atom": 6, "magnetic_order": "ferromagnetic", "kind_of_order_is_decided_in_this_method": false}, "notes_on_the_results": {"notes": ["Among the atoms of Cu, Vzz lies along 2 different directions.", "By Löwdin's projections, Cu's d orbitals hold 9.67 electrons, and dxy + dx²−y² − (dxz + dyz)/2 − dz² is −0.02, with z along the axis of Vzz. These counts move charge from anions to cations, so they compare only between sites with like neighbours, and to about 0.03 electron. A positive imbalance makes Vzz more positive, but uneven p orbitals, which aren't counted, often outweigh it.", "At La1, La2, La3, Si1 and Si2, a coarser mesh of k-points may change the gradient by up to a quarter, or by 0.04 × 10²¹ V/m² where it is small.", "Where the asymmetry is near 1, Vzz's sign and axis say little.", "The remaining notes are on the crystal's structure and ground state.", "The magnetic order is undecided, since the lowest states are too close to rank with confidence."]}, "run_times": {"this_property": ["r²SCAN single point with electric field gradients, 2 runs (24 atoms, spin-polarised): 3.1 min (144 k-points) and 4.4 min (320 k-points) on 16 vCPUs (AMD EPYC).", "r²SCAN single point (24 atoms, 144 k-points, spin-polarised): 3.0 min on 16 vCPUs (AMD EPYC).", "Together these used 2.8 vCPU-hours."]}}